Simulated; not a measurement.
{"formula": "SrCmVO4", "space_group": "Aem2", "property": "refractive index and optical absorption", "method": {"name": "r²SCAN+U by independent particles, moved to HSE06's gap, without excitons, local fields, phonons or spin–orbit coupling", "program": "dft", "known_error": "We have no test on magnets, and in our tests on 54 other crystals with direct gaps over 1.2 eV, it missed the refractive index measured below the gap by 3% on average."}, "notes": ["HSE06 can hold up moments and open a false gap in a compound that is really a metal, as many with one d electron or a mixed valence are.", "The onsets share the error of HSE06's gap. We have no test on such magnets, and in our tests on four magnetic dioxides of actinides HSE06 missed the measured gap by 0.3 eV on average.", "Coordinates of k are in the reciprocal axes of the conventional cell.", "The remaining notes are on the crystal's structure and ground state.", "Nearly all the compounds of Cm from which the hull is built are copies of like elements' compounds, so a missing competing phase is likelier than usual.", "In our tests on oxides, the gap in r²SCAN with a U missed measured ones by 0.5 eV on average, and was about as often too wide as too narrow.", "r²SCAN+U can choose the wrong magnetic order, or give one to a crystal that really has none."], "caution": "Some of these results are doubtful; see the notes after them.", "values": {"refractive_index_at_long_wavelengths": 2.2, "electronic_permittivity": 4.82, "refractive_index_at_589_nm": 2.35, "refractive_index_at_589_nm_by_polarisation": {"along a": 2.49, "along b": 2.41, "along c": 2.15}, "birefringence_at_long_wavelengths": 0.159, "birefringence_at_589_nm": 0.332, "abbe_number": null, "onset_of_direct_absorption_at_1_per_μm_eV": 2.56, "onset_above_band_gap_eV": 0.09, "onset_of_direct_absorption_at_10_per_μm_eV": 2.72, "direct_absorption_at_589_nm_per_μm": 0, "efficiency_of_an_ideal_solar_cell_0.5_μm_thick_by_direct_absorption_percent": 10.8}, "structure": {"cell": {"a": 5.581, "b": 5.412, "c": 12.285}, "sites": [["Sr", "4c", 0.24, 0.25, 0], ["Cm", "4c", 0.2714, 0.25, 0.286], ["V", "4c", 0.2506, 0.25, 0.643], ["O", "4a", 0, 0, 0.1667], ["O", "4b", 0.5, 0, 0.1356], ["O", "4c", 0.2154, 0.25, 0.4695], ["O", "4c", 0.3121, 0.25, 0.8091]], "relaxed_in": "r²SCAN+U (U = 1 eV on V)", "starting_structure": "a guess, made by putting other elements into another crystal's structure, with its cell estimated from like compounds, by learned potentials and a fit to DFT's volumes"}, "ground_state": {"method": "r²SCAN+U", "program": "dft", "energy_above_hull_meV_per_atom": 0, "magnetic_order": "ferrimagnetic"}, "notes_on_the_results": {"notes": ["Every transition is moved up by 1.48 eV, which makes the least direct gap 2.55 eV, as in HSE06. The band gap in HSE06 is 2.47 eV, and without phonons nothing is absorbed between the two.", "The transition across r²SCAN+U's least direct gap, at a point near k = (0.21, 0, 1), is weak: its Kane energy 2|p|²/m is 0.04 eV, as a mean over polarisations (0.00 along a, 0.11 along b and 0.00 along c). No transition at that point up to 3.0 eV higher has a mean Kane energy of 1 eV.", "Some polarisation reaches 1 per μm at 2.55 eV, and at 3.75 eV all of them do, a spread of 1.20 eV. By axis, it is first reached at 2.58 eV along a, 2.55 eV along b and 3.75 eV along c.", "Up to 10 eV, the mean ε₂, smoothed by 0.1 eV, has peaks of 4.3 at 3.0 eV, 1.0 at 4.4 eV and 5.8 at 8.9 eV.", "The mean index rises by 0.3532 from 656 to 486 nm, for an Abbe number of 3.8, which doesn't count, since the crystal absorbs at or near those wavelengths.", "Sunlight (AM1.5G) offers 6.6 mA/cm² above the band gap of 2.47 eV, of which a film 500 nm thick on a mirror, with no reflection at its front, absorbs 5.4 by direct transitions. With only the radiative loss of a perfect absorber with that gap, a film's efficiency would be 10.8%. That is as uncertain as the absorption near the edge.", "The shift exceeds the gap that it corrects, so the strength of the absorption near the edge is uncertain. Where that absorption is strong, the index is uncertain too, even at long wavelengths. In a magnet one shift for all transitions is crude, and those within an ion's own shell, which colour many such crystals, are missing. If p, d or f levels of Cm form a band edge, spin–orbit coupling mixes them, which can brighten a weak or forbidden transition, though not one that parity forbids, and can shrink the spread between polarisations. r²SCAN+U misplaces the f levels of Cm, so the transitions from or to them are unreliable."]}, "run_times": {"this_property": ["HSE06 single point with band energies (14 atoms, 36 k-points, bands at 6 k-points, spin-polarised): 3.4 min on 16 vCPUs (Intel Xeon).", "r²SCAN+U single point with independent-particle optics, 2 runs (14 atoms, 240 k-points, spin-polarised): 85 s (1 k-point for the optics, 63 empty bands) and 12 min (85 empty bands, k·p interpolation between the k-points) on 16 vCPUs (Intel Xeon).", "Together these used 4.4 vCPU-hours."]}}